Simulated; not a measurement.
{"formula": "HoCuPb", "space_group": "P6_3mc", "property": "Seebeck coefficient against doping and temperature", "of": {"carriers": "electrons"}, "method": {"name": "Boltzmann equation at a constant relaxation time, on r²SCAN's bands with spin–orbit coupling", "program": "VASP 6.6.1 and BoltzTraP2 26.3.1", "known_error": "In our tests on six undoped semimetals at 300 K, it had the wrong sign in four, and missed the measured coefficients by 9 to 177 μV/K. In later tests with our DFT code on ScAs and WSi₂, whose bands overlap by over 1 eV, it had the right signs, and missed their small coefficients by up to 7 μV/K. Our only test on a doped crystal whose bands overlap by over 0.1 eV in r²SCAN was Cu₃SbSe₄, which is really a semiconductor, and there it missed measured coefficients by up to 340 μV/K."}, "notes": ["The bands are VASP's, with its own PAW files, since our DFT code can't give spin–orbit coupling with the PAW files that we made to hold 4f in the core. So their gap without the coupling can differ from the ground state's.", "Each mass is that of one parabolic band with as many electrons and the same conductivity or Seebeck coefficient. Those are of the electrons alone, and count the undoped crystal's own among them.", "The values without an axis are for grains of all orientations side by side.", "While one sign of carrier conducts, the coefficient depends on how the relaxation time changes with energy, and not on its length. The second set of values has scattering in proportion to the density of states, which in doped crystals missed measurements by more, nearly always falling short, and sometimes had the wrong sign. Among undoped semimetals it had the measured sign in CoSi, NbP, NbAs, TaAs and ScAs, but on r²SCAN's bands not in Fe₂VAl.", "Doping only moves the Fermi level in the static crystal's bands, which is crude at 10²¹ per cm³. Phonon drag and polarons are left out, and whether the crystal can be so doped or so heated isn't calculated.", "The remaining notes are on the crystal's structure and ground state.", "A real form can lie above another if it is made at high pressure or temperature. DFT can also misrank two forms, as r²SCAN puts rutile above anatase, and hcp Co above bcc.", "Ho is calculated as trivalent, with its 4f electrons held in the core, so their moment and levels are left out. Its PAW file is pslibrary's, regenerated with an added f projector that was set by agreement with VASP.", "The ground state's values with spin–orbit coupling are our DFT code's without it, plus the changes that VASP finds in r²SCAN, since our DFT code can't add it with our PAW files that hold 4f electrons in the core."], "caution": "Some of these results are doubtful; see the notes after them.", "values": {"net_doping_per_cm3": [1e+18, 1e+19, 1e+20, 1e+21], "seebeck_coefficient_microvolt_per_K": {"300 K": [-15, -15, -15, -14], "600 K": [-27, -27, -27, -28], "900 K": [-34, -34, -35, -40]}, "seebeck_coefficient_with_scattering_by_density_of_states_microvolt_per_K": {"300 K": [5, 5, 6, 11], "600 K": [14, 14, 14, 18], "900 K": [18, 18, 18, 22]}, "seebeck_coefficient_by_axis_microvolt_per_K": {"a": {"300 K": [-14, -14, -14, -12], "600 K": [-26, -26, -26, -24], "900 K": [-33, -33, -34, -34]}, "c": {"300 K": [-18, -18, -19, -24], "600 K": [-31, -32, -34, -49], "900 K": [-37, -38, -43, -67]}}, "conductivity_over_relaxation_time_1e18_per_ohm_m_s": {"300 K": [76, 77, 79, 100], "600 K": [76, 76, 79, 100], "900 K": [77, 77, 79, 100]}, "conductivity_over_relaxation_time_by_axis_1e18_per_ohm_m_s": {"a": {"300 K": [98, 98, 100, 130], "600 K": [97, 97, 100, 130], "900 K": [97, 97, 99, 120]}, "c": {"300 K": [34, 34, 35, 52], "600 K": [35, 35, 36, 53], "900 K": [37, 38, 39, 54]}}, "undoped_seebeck_coefficient_microvolt_per_K": {"300 K": -15, "600 K": -27, "900 K": -34}, "undoped_seebeck_coefficient_with_scattering_by_density_of_states_microvolt_per_K": {"300 K": 5, "600 K": 14, "900 K": 18}, "undoped_seebeck_coefficient_by_axis_microvolt_per_K": {"a": {"300 K": -14, "600 K": -26, "900 K": -33}, "c": {"300 K": -18, "600 K": -31, "900 K": -37}}, "undoped_conductivity_over_relaxation_time_1e18_per_ohm_m_s": {"300 K": 76, "600 K": 76, "900 K": 77}, "undoped_conductivity_over_relaxation_time_by_axis_1e18_per_ohm_m_s": {"a": {"300 K": 98, "600 K": 97, "900 K": 96}, "c": {"300 K": 34, "600 K": 35, "900 K": 37}}, "undoped_carriers_of_each_sign_per_cm3": {"300 K": 4.3e+20, "600 K": 4.6e+20, "900 K": 5.1e+20}, "fermi_level_above_the_conduction_band_bottom_eV": {"300 K": [0.17, 0.17, 0.19, 0.32], "600 K": [0.16, 0.16, 0.18, 0.31], "900 K": [0.15, 0.15, 0.17, 0.3]}, "conductivity_mass_in_electron_masses": {"300 K": [0.37, 0.37, 0.38, 0.51], "600 K": [0.4, 0.41, 0.42, 0.53], "900 K": [0.45, 0.45, 0.46, 0.56]}, "seebeck_mass_in_electron_masses": {"300 K": [1.0, 1.0, 0.99, 1.1], "600 K": [1.0, 1.0, 1.0, 1.1], "900 K": [1.1, 1.1, 1.1, 1.2]}, "highest_power_factor_over_relaxation_time_1e10_W_per_m_K2_s": {"300 K": 2.0, "600 K": 8.0, "900 K": 16}, "doping_at_that_power_factor_per_cm3": {"300 K": 1e+21, "600 K": 1e+21, "900 K": 1e+21}, "seebeck_coefficient_at_that_power_factor_microvolt_per_K": {"300 K": -14, "600 K": -28, "900 K": -40}, "overlap_of_these_bands_eV": 0.99}, "structure": {"cell": {"a": 4.555, "c": 7.335}, "sites": [["Ho", "2a", 0, 0, 0], ["Cu", "2b", "1/3", "2/3", 0.1677], ["Pb", "2b", "1/3", "2/3", 0.7696]], "relaxed_in": "r²SCAN", "starting_structure": "a calculated one from the Materials Project"}, "ground_state": {"method": "r²SCAN", "program": "our DFT code", "energy_above_hull_meV_per_atom": 28, "magnetic_order_without_4f_moments": "none"}, "notes_on_the_results": {"notes": ["The undoped crystal's own electrons and holes change the coefficient by 10 μV/K or more up to 10²¹ per cm³ at 300 K, up to 10²¹ at 600 K and up to 10²¹ at 900 K, and the second set's often at heavier doping and lower temperature too. Those values hang on the overlap, and on giving electrons and holes the same relaxation time. r²SCAN can close a real gap. In our DFT code and without spin–orbit coupling, HSE06 gives these bands no gap.", "The bands have an overlap of 0.99 eV, against an overlap of 0.99 eV without spin–orbit coupling. A narrow gap or an overlap can change much with the method, and these results with it. The 4f electrons of Ho are held in the core. That leaves out their moments, which would scatter the carriers, and their levels, which may lie in the gap and trap them.", "Within 0.3 eV of their bottom, the conduction bands have minima at M (3 valleys). Valleys with a barrier of under 15 meV between them count as one.", "BoltzTraP2 interpolated the bands from 666 k-points that symmetry leaves distinct, and misses further points in and around the overlap by about 2 meV.", "If the real crystal has a gap, even HSE06 may leave it too narrow or closed, since the structure was relaxed without one, which can move the bonds that set it.", "The undoped values hang on the overlap, and the coefficient above all on the assumption that electrons and holes have the same relaxation time. At 300, 600 and 900 K the two sets disagree even in its sign, so the bands alone don't settle it.", "The highest power factor is sought among the dopings of 10¹⁷ to 10²¹ per cm³ that give the coefficient the carriers' own sign, and leave the Fermi level within 0.5 eV of the overlap. At 300, 600 and 900 K it is still rising at one of those limits. At 300, 600 and 900 K its coefficient is under 100 μV/K in size, so the carriers' own conduction of heat would leave a poor thermoelectric.", "The remaining notes are on the crystal's structure and ground state.", "The crystal lies 28 meV per atom above another structure of this formula, one built by analogy with a form of HoAuPb, in space group F-43m."]}, "run_times": {"this_property": ["VASP, r²SCAN single point, 2 runs (6 atoms): 42 s (48 k-points, light settings) and 3.2 min (486 k-points) on 4 vCPUs (AMD EPYC).", "VASP, r²SCAN single point with band energies (6 atoms, 486 k-points, bands at 90 k-points): 92 s on 16 vCPUs (AMD EPYC).", "VASP, r²SCAN+SOC single point with band energies, 4 runs (6 atoms, 486 k-points): from 14 min (bands at 30 k-points) to 36 min (bands at 243 k-points) on 16 vCPUs (AMD EPYC), summing to 1.8 h.", "BoltzTraP2, band interpolation and Boltzmann transport (6 atoms, 22 bands, 666 irreducible k-points): 34 s on 4 vCPUs (Intel Xeon).", "BoltzTraP2, band interpolation and search for valleys (6 atoms, 22 bands, 666 irreducible k-points): 25 s on 4 vCPUs (Intel Xeon).", "Together these used 30 vCPU-hours."]}}